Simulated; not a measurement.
{"formula": "RhSbS3", "space_group": "Pnma", "property": "point defect", "of": {"defect": "interstitial Rh"}, "method": {"name": "DD-RSH-CAM supercell at one k-point, with the atoms held where r²SCAN left them after a search in PBEsol, and corrected for its size", "program": "VASP 6.6.1, with our DFT code for the band gap and the permittivities, our DFT code for the step to the valence-band top, and pydefect 0.10.1 for the correction", "known_error": "This sort of defect wasn't checked systematically, but donors' levels deeper than 0.1 eV were 0.4 eV from measured ones on average, and anion vacancies' 0.2 eV. Any check of this hybrid's levels against measurement, here or in the notes, used r²SCAN's step from the supercell's highest filled level to the valence-band top. None was repeated with the hybrid's own step, which is used here. That step is calculated in our DFT code, and is taken to be the same in VASP."}, "notes": ["Charges from +3 to −1 were calculated, in a supercell of 60 atoms whose images lie 9.5 Å apart. There, at one mean-value k-point, away from Γ, VASP relaxed 15 defect structures with PBEsol, and then, with r²SCAN, the best at each charge that the defect held. A relaxation stops, often at its first step in the second functional, once it is predicted to gain under 4 meV more in the first or 8 meV in the second, and that gain is counted. One that runs out of steps may have up to 50 meV left. The size correction (after Kumagai and Oba) uses a static permittivity of 17 to 46 by axis.", "Each charge's spin was chosen at a k-point that splits degenerate levels, and in PBEsol unless another came close there, so a higher one may be the true one. Only its likeliest places were calculated, so a lower one may have been missed. Only the nearest neighbours are listed, so longer bonds may be left out."], "caution": "Some of these results are doubtful; see the notes after them.", "structure": {"cell": {"a": 8.754, "b": 3.666, "c": 12.498}, "sites": [["Rh", "4c", 0.1637, 0.25, 0.048], ["Sb", "4c", 0.0108, 0.25, 0.6697], ["S", "4c", 0.1745, 0.25, 0.4948], ["S", "4c", 0.2989, 0.25, 0.2109], ["S", "4c", 0.4952, 0.25, 0.6014]], "relaxed_in": "r²SCAN", "starting_structure": "a calculated one from the Alexandria database"}, "values": {"host_band_gap_eV": 1.17, "stable_charges": null, "transition_levels": [{"charges": "+3/+2", "above_valence_band_eV": 0.29, "below_conduction_band_eV": 0.88}, {"charges": "+2/0", "above_valence_band_eV": null, "below_conduction_band_eV": null}, {"charges": "0/-1", "above_valence_band_eV": 0.66, "below_conduction_band_eV": 0.52}]}, "ground_state": {"method": "r²SCAN", "program": "our DFT code", "energy_above_hull_meV_per_atom": 12, "magnetic_order": "none"}, "notes_on_the_results": {"notes": ["VASP then ran DD-RSH-CAM on five of the defect's structures and on the perfect cell, with the atoms held. Those are the states that were stable in r²SCAN or might become so, with any other spin that lay lowest in PBEsol but that neither of the two could hold, and the hybrid hasn't tested any other charge. The valence-band top is the perfect cell's highest level, moved by DD-RSH-CAM's own step from its k-point to the true top, and the gap of 1.2 eV is DD-RSH-CAM's by our DFT code. These values leave out spin–orbit coupling, which hardly changes the ground state's gap. The step from the perfect cell's highest filled level to the valence-band top is 0.37 eV, by two DD-RSH-CAM runs in our DFT code on r²SCAN's structures: the perfect supercell at its one k-point, and the crystal's own cell on a k-mesh. Having only one k-point shifts that level, usually downwards through the exact exchange, and counting the step from it cancels that error. DD-RSH-CAM's share of exact exchange falls from 100% at short range to 7% at long range, which is the inverse of the crystal's electronic permittivity, and is half way between at 0.4 Å. Where a band edge is made of d levels whose shell isn't full, DD-RSH-CAM's gap can be far too wide: by 1 to 3 eV in the monoxides from MnO to NiO (Liu et al., 2020, J. Phys.: Condens. Matter 32, 015502). In our tests it is 0.7 eV too wide in TiO₂, whose shell is empty, and in LiCoO₂, whose cobalt has no moment, it is 6.5 eV where HSE06 gives 4.2.", "At a charge of +1 it was run only without spin, between two states that have spin. So a lower state there may have been missed, and the level that skips it isn't settled.", "As the Fermi level rises through the gap, the defect's charge seems to go from +3 to +2, then 0, then −1. (+3/+2) lies 0.29 eV above the valence-band top and 0.88 eV below the conduction-band bottom. (+2/0) isn't settled, and came out 0.61 eV above the valence-band top and 0.56 eV below the conduction-band bottom. It takes more than one electron at once (negative U), and there the charge +1 lies 0.17 eV higher. (0/−1) lies 0.66 eV above the valence-band top and 0.52 eV below the conduction-band bottom.", "At a charge of +3, it has 5 S at 2.39 to 2.48 Å, 1 Sb at 2.55 Å and 1 Rh at 2.88 Å. At a charge of +2, with one unpaired electron and 64% of the atoms' spin on one Rh, it has 5 S at 2.38 to 2.56 Å, 1 Sb at 2.52 Å and 1 Rh at 2.85 Å. At a charge of 0, with one unpaired electron and 32% of the atoms' spin on one Rh, it has 2 S at 2.17 to 2.23 Å and 2 Sb at 2.56 Å. At a charge of −1, it has 2 S at 2.16 to 2.23 Å and 2 Sb at 2.55 Å.", "Where Rh has a partly filled d or f shell, its levels are less sure, since its structures and spins come from semilocal functionals, and a hybrid too can misplace such a shell. That near the valence-band top, and at so high a charge, (+3/+2) may not lie in the gap at all, given the error of the correction for the cell's size.", "The remaining notes are on the crystal's structure and ground state.", "Without spin–orbit coupling, a narrow gap in r²SCAN of a compound of Sb, Te, Hg or Tl can be too wide as well as too narrow."]}, "run_times": {"this_property": ["Our DFT code, r²SCAN DFPT permittivity and Born charges with their ground state (20 atoms, 60 k-points, further k-points of its own for the field's response): 56 s on 16 vCPUs (AMD EPYC).", "Our DFT code, RPA@r²SCAN dielectric matrix at one q-point with its ground state (20 atoms, 3 k-points, 1,673 empty bands, 150 eV screening cutoff): 49 s on 16 vCPUs (AMD EPYC).", "Our DFT code, DD-RSH-CAM single point, 2 runs (20 atoms, 48 k-points): 1.8 to 3.0 min each on 32 vCPUs (Intel Xeon).", "Our DFT code, DD-RSH-CAM's screened stand-in single point with band energies (20 atoms, 48 k-points, bands at 6 k-points): 5.5 min on 32 vCPUs (Intel Xeon).", "Our DFT code, r²SCAN single point (20 atoms, 30 k-points): 11 s on 4 vCPUs (Intel Xeon).", "Our DFT code, HSE06 single point with band energies (20 atoms, 48 k-points, bands at 6 k-points): 90 s on 32 vCPUs (AMD EPYC).", "Our DFT code, HSE06 single point (20 atoms, 48 k-points): 70 s on 32 vCPUs (AMD EPYC).", "Our DFT code, r²SCAN single point with band energies (20 atoms, 48 k-points, bands at 4 k-points): 37 s on 4 vCPUs (Intel Xeon).", "Our DFT code, r²SCAN DFPT Γ-point phonons, permittivity and Born charges with their ground state (20 atoms, 60 k-points, further k-points of its own for the field's response): 1.9 min on 16 vCPUs (AMD EPYC).", "pydefect, finite-size charge corrections, 22 runs: 2 to 4 s each on 4 vCPUs, summing to 50 s.", "Our DFT code, DD-RSH-CAM single point of the perfect supercell for the step to the valence-band top (60 atoms, 1 k-point): 25 s on 16 vCPUs (Intel Xeon).", "Our DFT code, DD-RSH-CAM single point with band edges for the step to the valence-band top (20 atoms, 42 k-points): 34 s on 16 vCPUs (Intel Xeon).", "Its runs, timed or not, include those on the perfect crystal, and the semilocal search for the defect's structures."]}}